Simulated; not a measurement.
{"fragment": "SiCl4", "formula": "SiCl4", "covered_by": "(EtCp)*, 3 in the cell, or 1.9 a nm²", "abbreviations": {"EtCp": "ethylcyclopentadienyl, C7H9"}, "face": "CoSi(100)", "about": "Part of a network of reactions for the thermal atomic layer deposition of CoSi on itself. The slab was cut from the crystal at rev-vdW-DF2's lattice (a = 4.419 Å), and is 7.5 Å thick, with its lowest 50% of atoms held and Co and Si outermost. In rev-vdW-DF2 it had the lowest surface energy, by only 1 to 3%, of 29 endings of 6 low-index faces that aren't polar, each in its smallest cell, at chemical potentials midway between those of the film's equilibria with its two neighbouring solids. In rev-vdW-DF2's tests of this slab with Cl, CO and an adatom, a finer k-mesh than the energies' moved an energy of adsorption by up to 0.008 eV (0.5%), a wider cell (where the site was the same) by 0.005 eV (0.3%), and more held layers by 0.01 eV (0.7%), where the percentages are of those energies' mean size. The clean slab has no moment in rev-vdW-DF2, but r²SCAN+rVV10 has a magnetic state that is 20 meV an atom lower, which isn't used.", "method": "Plane-wave PAW DFT in our DFT code. rev-vdW-DF2 made the structures and vibrations, from starts that learned potentials proposed, and r²SCAN+rVV10, optB88-vdW and RPBE are single points on those structures. optB88-vdW is close kin to rev-vdW-DF2, so their agreement shows little. RPBE has no dispersion, so it binds large fragments too weakly, to the slab and to each other. A star marks what is adsorbed. Energies are electronic, with no zero-point energy unless they say so. PET-MAD ran with D3 dispersion. The slab is Co64Si64, with its lowest 64 atoms held, in a cell of 1.56 nm² by 27.5 Å, with a dipole correction. Its k-mesh is 2×2 shifted for structures and 2×2 shifted for energies, which are extrapolated from a Gaussian smearing of 0.2 eV. Each energy had a search for lower electronic states. rev-vdW-DF2's also tested for a magnet, and the other methods have spin only where it found one. In a bond or a structure the slab's atoms are marked (s) and the layer's (l), and z is from the slab's highest atom under the layer alone. Atoms count as bonded within 1.22 times the sum of their covalent radii plus 0.1 Å, and hollows of different stacking aren't told apart. Wavenumbers are with the slab held still, so by the reduced mass the stretch of a bond to one of its atoms is too low, by up to about half where that atom is much the lighter. The layer is held still too, so the stretch of a heavy atom's bond to one of its light atoms can be several times too low. The layer's copies are spectators, and whatever the equation names is added to them. Every structure has that same count, which stay whole on the slab but are arranged anew, and its energy is taken against the layer alone, as its own search arranged it, which needn't be the lowest way. What is added can squeeze the spectators into the rest of a small cell, which can cost more than on a wide face at this coverage. Only a metal atom that is added, bare or in a complex, may bond to spectators, and not if one of its ligands is their like. Any other bond to one counts as another species, and so as another step. Whether such a layer would form, or last at a process's temperature, isn't tested here.", "the_layer_alone_in_rev-vdW-DF2": {"copies_by_their_bonds": {"C to 1 Co (×2); C to 1 Si": 3}}, "known_errors": ["Against 9 binding energies of H, O and small molecules on Ru, Rh and Ir, derived from measurements, the mean absolute error was 0.33 eV (29% of the mean size) in rev-vdW-DF2, 0.49 (43%) in r²SCAN+rVV10, 0.33 (29%) in optB88-vdW and 0.29 (25%) in RPBE. In rev-vdW-DF2, all of them were too strong. RPBE's error is mostly that of NH₃ and two alkanes, which it binds too weakly or not at all. In rev-vdW-DF2, 7 differences between them of over 0.2 eV (0.61 on average) were 25% off, and 100% had the right sign. So rev-vdW-DF2 missed our pass mark (0.2 eV and 25%, with differences under 50% off and 85% right in sign). Trends between faces are barely tested. No measured case had a halogen, a precursor or a large ligand, or was on Mo or a compound.", "That check is of clean faces. Among spectators only two values were checked, water's binding among O on Ru and CO's barrier to burning among O on Rh (with 0.44 of a layer, against the measured 0.5), and the mean absolute error was 0.18 eV (20% of the mean size) in rev-vdW-DF2, 0.33 (37%) in r²SCAN+rVV10, 0.18 (21%) in optB88-vdW and 0.27 (30%) in RPBE. These are too few for a pass.", "A lower arrangement may exist. A fragment that is no step's reactant has seldom had such a start.", "Of 161 random states and tops on covered faces, a search twice as long from another seed found one lower by over 0.1 eV for 29 (18%), by 1.12 eV at most, and only a higher one for 25. It found one for 1 of the 2 that had none.", "In 14 random cases with no spin in the narrower cells, VASP's r²SCAN+rVV10 gave the saddles' heights over their two ends within 0.008 eV of this program's on average (1.0% of their mean size), and 0.04 eV at worst."], "search": "The learned potential PET-MAD relaxed 56 starts, and then 32 changes to the lowest. The starts brought the free molecule down onto the layer or into a hole in it, or took its poses from the clean face, so a lower form may lie behind a barrier. Another learned potential relaxed the lowest again. DFT relaxed 4 of the proposed structures.", "reaction": "SiCl4(g) → SiCl4*", "its_energy_eV": {"covered": {"rev-vdW-DF2": -0.53, "r²SCAN+rVV10": -0.6, "optB88-vdW": -0.71, "RPBE": 0.55, "range": "1.26 eV, 211% of their mean size (0.18 eV without RPBE)", "signs": "differ, but only by RPBE's"}, "clean": {"rev-vdW-DF2": -0.63, "r²SCAN+rVV10": -0.74, "optB88-vdW": -0.71, "RPBE": 0.26}}, "rise_from_the_clean_face_eV": {"rev-vdW-DF2": 0.1, "r²SCAN+rVV10": 0.14, "optB88-vdW": 0.01, "RPBE": 0.29, "range": "0.28 eV, 207% of their mean size (0.13 eV without RPBE)", "signs": "too near zero to tell"}, "in_rev-vdW-DF2": {"bonded": "Cl to 1 Co", "bonded_on_the_clean_face": "Cl to 1 Co", "bonds_to_the_slab_Å": {"Cl5–Co(s)": [2.59]}, "own_bonds_Å": {"Cl1–Si2": 2.04, "Si2–Cl3": 2.04, "Si2–Cl4": 2.03, "Si2–Cl5": 2.07}, "bader_charge_e": -0.06, "bader_charges_e": {"Cl1": -0.71, "Si2": 2.83, "Cl3": -0.71, "Cl4": -0.72, "Cl5": -0.74}, "work_function_eV": {"the_layer_alone": 4.06, "with_it": 3.98}, "wavenumbers_cm-1": "13 26 39 43 60 67 140 144 198 202 207 369 536 583 588", "to_the_nearest_spectators_Å": ["Cl4–H(l) 2.72", "Cl5–H(l) 2.81", "Cl5–H(l) 3.31"], "structure_Å": "Cl1 0.00 0.00 5.23; Si2 1.24 1.08 4.03; Cl3 2.89 1.67 5.08; Cl4 0.24 2.70 3.30; Cl5 1.84 -0.10 2.45; Co(s) 1.54 0.17 -0.12; H(l) 0.59 5.10 2.06; H(l) 3.28 2.27 1.98; H(l) 4.16 -1.85 4.03"}, "notes": ["Some of the clean face's values are from a cell of another width."], "run_times": ["a search for a fragment's layers with the learned potential PET-MAD (288 atoms): 15,707 s on 16 vCPUs (AMD EPYC).", "anneals by molecular dynamics, and relaxations with a learned potential, and not DFT (176 atoms): 137 s on one shared H100.", "relaxations with a learned potential, and not DFT, 2 runs (176 to 181 atoms): 2 s each on one shared H100.", "rev-vdW-DF2 relaxation of a slab in our DFT code, 8 runs (176 to 181 atoms): 297 to 915 s each on 16 vCPUs (AMD EPYC, Intel Xeon).", "rev-vdW-DF2 single point on a slab in our DFT code, with a search for lower electronic states, 4 runs (176 to 181 atoms): 63 to 3,683 s each on 16 vCPUs (AMD EPYC, Intel Xeon).", "a search for a fragment's poses with the learned potential PET-MAD (133 atoms): 698 s on 16 vCPUs (AMD EPYC).", "a search for a fragment's poses among spectators with the learned potential PET-MAD (181 atoms): 579 s on 16 vCPUs (AMD EPYC).", "r²SCAN+rVV10 single point on a slab in our DFT code, with a search for lower electronic states, 2 runs (176 to 181 atoms): 315 to 403 s each on 16 vCPUs (AMD EPYC).", "optB88-vdW single point on a slab in our DFT code, with a search for lower electronic states, 2 runs (176 to 181 atoms): 109 to 156 s each on 16 vCPUs (AMD EPYC, Intel Xeon).", "RPBE single point on a slab in our DFT code, with a search for lower electronic states, 2 runs (176 to 181 atoms): 59 to 72 s each on 16 vCPUs (AMD EPYC).", "rev-vdW-DF2 force constants of an adsorbate by finite differences in our DFT code (181 atoms): 1,092 s on 16 vCPUs (AMD EPYC)."]}